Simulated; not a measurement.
{"formula": "BaYAuS3", "space_group": "Cmcm", "property": "relaxed structure and formation energy", "method": {"name": "r²SCAN", "program": "dft", "known_error": "On compounds other than oxides and halides in our tests, it missed measured formation enthalpies by 0.06 eV per atom and volumes by 1.6% on average. Its competing phases and elements may have used any of our builds. Put on one zero, their energies agreed within 0.13 meV per atom in nine of ten, but about one magnetic run in fifty ended in another state."}, "notes": ["A learned potential took the relaxation's first steps, and DFT finished it. No distortion of lower symmetry was looked for, except any that an order of spins or orbitals brings, so the crystal may be unstable against one.", "The values with spin–orbit coupling rest on a further run, with no atom moved. All the others leave it out.", "The hull is built from a list of measured and predicted phases of these elements, in the same method. Most of those were relaxed by a learned potential and then loosely by DFT, which in a few left the potential's cell as it was.", "In our tests the cohesive energies of 22 transition metals missed by 0.4 eV per atom on average, and a compound carries its elements' errors in proportion.", "A label such as S1 counts that element's sites, in the structure's order.", "The formation energy is relative to bcc Ba, hcp Y (ferromagnetic in r²SCAN, unlike the real metal; the moments lower that metal by about 40 meV per Y atom), fcc Au and orthorhombic S₈.", "Our list of phases has no other structure of this formula, so none was compared.", "The gap in r²SCAN is typically 20 to 30% too narrow, by our tests."], "structure": {"cell": {"a": 4.102, "b": 13.726, "c": 10.343}, "sites": [["Ba", "4c", 0, 0.2541, 0.25], ["Y", "4a", 0, 0, 0], ["Au", "4c", 0, 0.5402, 0.25], ["S", "4c", 0, 0.9249, 0.25], ["S", "8f", 0, 0.3651, 0.5483]], "relaxed_in": "r²SCAN", "before_relaxation": {"source": "a calculated one from the Open Quantum Materials Database", "space_group": "Cmcm", "cell": {"a": 4.115, "b": 13.815, "c": 10.356}, "sites": [["Ba", "4c", 0, 0.2527, 0.25], ["Y", "4a", 0, 0, 0], ["Au", "4c", 0, 0.5381, 0.25], ["S", "4c", 0, 0.9233, 0.25], ["S", "8f", 0, 0.3652, 0.5485]]}}, "values": {"formation_energy_eV_per_atom": -1.837, "energy_above_hull_meV_per_atom": 72, "cohesive_energy_eV_per_atom": 4.91, "band_gap_eV": 1.95, "gap_is_direct": false, "least_direct_gap_eV": 2.1, "density_g_per_cm3": 5.92, "volume_Å3_per_atom": 24.27, "magnetic_order": "none", "formation_energy_with_spin_orbit_eV_per_atom": -1.836, "band_gap_with_spin_orbit_eV": 1.93, "least_direct_gap_with_spin_orbit_eV": 2.06, "dimensions_of_bonding": 3, "is_polar": false, "nearest_neighbours_Å": {"Au–S": 2.46, "Y–S": 2.78, "Ba–S": 3.11}, "neighbours": {"Ba": "8 S (2 at 3.11, 4 at 3.35 and 2 at 3.44 Å)", "Y": "6 S (2 at 2.78 and 4 at 2.81 Å) and 4 Au at 3.35 Å [YS₆ octahedron, angles 85 to 95°]", "Au": "4 S (2 at 2.46 and 2 at 2.59 Å) and 4 Y at 3.35 Å [AuS₄ tetrahedron, angles 105 to 116°]", "S1": "2 Au at 2.59 Å, 2 Y at 2.78 Å and 2 Ba at 3.11 Å", "S2": "1 Au at 2.46 Å, 2 Y at 2.81 Å and 3 Ba (2 at 3.35 and 1 at 3.44 Å)"}, "shortest_distances_of_other_pairs_Å": {"Ba–Au": 3.58}, "lowest_mixture_of_other_formulas": [{"formula": "BaY2S4", "space_group": "Pnma", "share_of_atoms": 0.583, "formation_energy_eV_per_atom": -2.488, "structure_is_from": "the Materials Project"}, {"formula": "BaAu2S2", "space_group": "I4_1/amd", "share_of_atoms": 0.417, "formation_energy_eV_per_atom": -1.099}], "energy_above_that_mixture_meV_per_atom": 72}, "notes_on_the_results": {"notes": ["Through its 8 S, Ba shares faces with 2 Ba, edges with 4 Ba, 6 Y and 3 Au, and corners with 4 Y and 4 Au. Through its 6 S, Y shares edges with 6 Ba, 2 Y and 4 Au, and corners with 4 Ba and 2 Y (Y–S–Y 137°). Through its 4 S, Au shares edges with 3 Ba and 4 Y, and corners with 4 Ba and 2 Au (Au–S–Au 105°).", "No moments survive from a start with parallel spins.", "The band gap is indirect, from Γ to the zone-boundary point k = (0, 1, 0). The least direct gap lies at the zone-boundary point k = (0, 1, 0). Here k is in the reciprocal axes of the conventional cell."]}, "run_times": {"relaxation_and_ground_state": ["The learned potential PET-MAD, first guess at the structure, which DFT may not use (12 atoms): 19 s on 4 vCPUs (AMD EPYC).", "r²SCAN single point, 2 runs (12 atoms): 23 s (48 k-points, spin-polarised) and 24 s (144 k-points) on 4 vCPUs (AMD EPYC).", "r²SCAN relaxation (12 atoms, 48 k-points, 5 steps): 17 s on 4 vCPUs (AMD EPYC).", "r²SCAN single point with band energies (12 atoms, 48 k-points, bands at 52 k-points): 20 s on 4 vCPUs (AMD EPYC).", "r²SCAN single point with band energies (12 atoms, 48 k-points, bands at 8 k-points): 10 s on 4 vCPUs (AMD EPYC).", "r²SCAN single point (12 atoms, 24 k-points): 9 s on 4 vCPUs (AMD EPYC).", "r²SCAN+SOC single point with band energies (12 atoms, 24 k-points, bands at 9 k-points): 14 s on 16 vCPUs (AMD EPYC).", "Together these used 12 vCPU-minutes."]}}